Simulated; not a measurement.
{"formula": "CaAg2HgCl6", "space_group": "R3", "property": "relaxed structure and formation energy", "method": {"name": "r²SCAN+rVV10", "program": "dft"}, "notes": ["A learned potential took the relaxation's first steps, and DFT finished it. No distortion of lower symmetry was looked for, except any that an order of spins or orbitals brings, so the crystal may be unstable against one.", "The values with spin–orbit coupling rest on a further run, with no atom moved. All the others leave it out.", "The hull is built from a list of measured and predicted phases of these elements, in the same method. Most of those were relaxed by a learned potential and then loosely by DFT, which in a few left the potential's cell as it was.", "In our tests the cohesive energies of 22 transition metals missed by 0.4 eV per atom on average, and a compound carries its elements' errors in proportion.", "A label such as Ag1 counts that element's sites, in the structure's order.", "The formation energy is relative to fcc Ag, fcc Ca, solid Hg and Cl₂ molecules.", "Our list of phases has no other structure of this formula, so none was compared.", "r²SCAN+rVV10 puts Cu's and Ag's filled d levels too high, so such a compound's gap is typically 1 to 2 eV too narrow, and can close."], "structure": {"cell": {"a": 6.838, "c": 18.256}, "sites": [["Ag", "3a", 0, 0, 0], ["Ag", "3a", 0, 0, 0.4977], ["Ca", "3a", 0, 0, 0.6999], ["Hg", "3a", 0, 0, 0.203], ["Cl", "9b", 0.0247, 0.3502, 0.2707], ["Cl", "9b", 0.0298, 0.6725, 0.7729]], "relaxed_in": "r²SCAN+rVV10", "before_relaxation": {"source": "a calculated one from the Alexandria database", "space_group": "R3", "cell": {"a": 6.944, "c": 18.638}, "sites": [["Ag", "3a", 0, 0, 0], ["Ag", "3a", 0, 0, 0.4971], ["Ca", "3a", 0, 0, 0.7013], ["Hg", "3a", 0, 0, 0.2045], ["Cl", "9b", 0.0269, 0.3519, 0.272], ["Cl", "9b", 0.0309, 0.6733, 0.7737]]}}, "values": {"formation_energy_eV_per_atom": -1.329, "energy_above_hull_meV_per_atom": 36, "cohesive_energy_eV_per_atom": 3.05, "band_gap_eV": 1.86, "gap_is_direct": true, "least_direct_gap_eV": 1.86, "density_g_per_cm3": 4.51, "volume_Å3_per_atom": 24.64, "magnetic_order": "none", "formation_energy_with_spin_orbit_eV_per_atom": -1.323, "band_gap_with_spin_orbit_eV": 1.81, "least_direct_gap_with_spin_orbit_eV": 1.81, "dimensions_of_bonding": 3, "is_polar": true, "nearest_neighbours_Å": {"Hg–Cl": 2.62, "Ag–Cl": 2.63, "Ca–Cl": 2.7}, "neighbours": {"Ag1": "6 Cl (3 at 2.65 and 3 at 2.86 Å) [AgCl₆ octahedron, angles 79 to 103°]", "Ag2": "6 Cl (3 at 2.63 and 3 at 2.89 Å) [AgCl₆ octahedron, angles 80 to 105°]", "Ca": "6 Cl (3 at 2.70 and 3 at 2.76 Å) [CaCl₆ octahedron, angles 84 to 98°]", "Hg": "6 Cl (3 at 2.62 and 3 at 2.74 Å) [HgCl₆ octahedron, angles 83 to 100°]", "Cl1": "1 Hg at 2.62 Å, 2 Ag at 2.65 and 2.89 Å and 1 Ca at 2.76 Å", "Cl2": "2 Ag at 2.63 and 2.86 Å, 1 Ca at 2.70 Å and 1 Hg at 2.74 Å"}, "shortest_distances_of_other_pairs_Å": {"Ag–Ca": 3.69, "Ag–Hg": 3.71}, "lowest_mixture_of_other_formulas": [{"formula": "AgCl", "space_group": "Fm-3m", "share_of_atoms": 0.4, "formation_energy_eV_per_atom": -0.673, "structure_is_from": "the Materials Project"}, {"formula": "HgCl2", "space_group": "Pnma", "share_of_atoms": 0.3, "formation_energy_eV_per_atom": -0.845, "structure_is_from": "the Materials Project"}, {"formula": "CaCl2", "space_group": "Pbca", "share_of_atoms": 0.3, "formation_energy_eV_per_atom": -2.808, "structure_is_by_analogy": true}], "energy_above_that_mixture_meV_per_atom": 36}, "notes_on_the_results": {"notes": ["Through its 6 Cl, Ag1 shares a face with 1 Hg, edges with 3 Ca, and corners with 6 Ag (Ag–Cl–Ag 129°) and 3 Hg. Through its 6 Cl, Ag2 shares a face with 1 Ca, edges with 3 Hg, and corners with 6 Ag (Ag–Cl–Ag 129°) and 3 Ca. Through its 6 Cl, Ca shares a face with 1 Ag, edges with 3 Ag, and corners with 3 Ag and 6 Hg. Through its 6 Cl, Hg shares a face with 1 Ag, edges with 3 Ag, and corners with 3 Ag and 6 Ca.", "The CaCl₂ in the mixture lies 10 meV per atom below a measured form, which is in space group Pnnm (COD 1011280).", "No moments survive from a start with parallel spins.", "The band gap is direct, at Γ."], "on_the_method": {"known_error": "On compounds with a large volume per atom in our tests, it missed measured formation enthalpies by 0.06 eV per atom and volumes by 1.7% on average. Its competing phases and elements may have used any of our builds. Put on one zero, their energies agreed within 0.13 meV per atom in nine of ten, but about one magnetic run in fifty ended in another state."}}, "run_times": {"relaxation_and_ground_state": ["The learned potential PET-MAD, first guess at the structure, which DFT may not use (10 atoms): 11 s on 4 vCPUs (AMD EPYC).", "r²SCAN+rVV10 single point, 3 runs (10 atoms): from 8 s (3×3×3 k-mesh) to 43 s (196 k-points) on 4 vCPUs (Intel Xeon), summing to 69 s.", "r²SCAN+rVV10 relaxation (10 atoms, 50 k-points, 5 steps): 9 s on 16 vCPUs (Intel Xeon).", "r²SCAN+rVV10 single point with band energies, 2 runs (10 atoms, 50 k-points): 11 s (bands at 3 k-points) and 24 s (bands at 40 k-points) on 4 vCPUs (Intel Xeon).", "r²SCAN+rVV10+SOC single point with band energies (10 atoms, 3×3×3 k-mesh, bands at 8 k-points): 14 s on 16 vCPUs (Intel Xeon).", "Together these used 14 vCPU-minutes."]}}